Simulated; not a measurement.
{"material": "Hf0.5Zr0.5O2 with Sr on 3.12% of the cation sites and compensating vacancies on 1.56% of the O sites, as a (111) film at -2% biaxial strain", "series": ["Hf0.5Zr0.5O2 with 1 Sr on cation sites and 1 anion vacancy, in a cell of 32 formula units, as a (111) film: the strain changes", "Fluorite oxides with 1 Sr on cation sites and 1 anion vacancy, in a cell of 32 formula units, as a (111) film at -2% strain: the host changes", "Hf0.5Zr0.5O2 with 1 X on cation sites and 1 anion vacancy, in a cell of 32 formula units, as a (111) film at -2% strain: the element X changes", "Hf0.5Zr0.5O2 with n Sr on cation sites and n anion vacancies, in a cell of 32 formula units, as a (111) film at -2% strain: the number n changes"], "method": "Plane-wave PAW DFT in our DFT code, with static nuclei, in a neutral periodic cell of 32 formula units, Zr16Hf15SrO63. Structures were searched with the learned potential PET-MAD, which also proposed the steps, and relaxed on r²SCAN+rVV10's forces at the k-point (¼, ¼, ¼). Values in r²SCAN, PBEsol and LDA are each relaxed again in that functional, on its own lattice, and HSE06's are single points on the r²SCAN+rVV10 structures. Energies, gaps and charges are taken on four k-points that include Γ, after a search for lower electronic states, which also tries spin in the main method, and in the others if the gap is narrow. A gap is between the last filled and the first empty level there, a defect's included. The smooth cutoff is centred at 570 eV, or 510 eV in HSE06. The film is a bulk cell with no surfaces, whose plane is held at this strain from the same composition's stress-free polar phase (positive is tensile). It can stretch and shear out of that plane. The polar phase's long axis is a, its polar and spacer layers alternate along b, and its polar axis is c. Space groups are those of the pure oxides. Each phase was tested for a plateau by relaxing its atoms further, towards 0.001 eV/Å, and then its cell if they moved, and any fall of over 0.5 meV per formula unit was kept. The cations are in one fixed quasi-random arrangement. Coordinations are Hoppe's effective ones, with their weighted bond lengths. PET-MAD tried each compensating vacancy or guest anion on each site in turn, separately in each stress-free phase. The search for the tetragonal phase leans against forms in which Hf and Zr lose their eighth bond, and of two searches for a sevenfold phase, one that keeps it whole is preferred to one that half collapses. Each rival phase is clamped to the same plane, in the lowest of the orientations that fit it best. The polar phase has the film's named orientation, and is listed again in its own lowest one, which is the fair match for its rivals. Lattices are in the first one's axes. The orientations that are tried follow the pure phase's shape and symmetry, so with dopants or vacancies an untried one can lie lower. The other methods keep the main one's orientations, which needn't be their lowest, as the functionals differ in how far they favour a denser one. A phase that wasn't found may last in an orientation that fits less well. Two cells' levels are lined up by the mean electrostatic potential at their O atoms. There is no vibrational, surface or interface energy.", "known_errors": ["The checks against measurements give mean differences, for r²SCAN+rVV10 unless another method is named. Our marks were set beforehand. A value's is in brackets, and changes between compositions or stresses have to be within 50% of their size, with 80% going the right way.", "The polar phase's lattice constants, against measured ones of HfO2 with Ce, Y or Zr and of ZrO2: 0.6% off on 16 values (mark 1%). This met our marks.", "The HSE06 gap, against a film of Hf0.5Zr0.5O2: 6% too high on 1 value (mark 10%). This met our marks.", "The tetragonal phase's energy over the monoclinic's at 0 K, against the heats of that change in hot HfO2 and ZrO2: 28% too high on 2 values (mark 30%); the change is 98% off. This missed our marks.", "Whether the dopants with which one lab found a high remanent polarisation (Y, La, Sr, Ba, Nd, Sm and Er) favour polar over monoclinic HfO2, at 6.25%, more than those with a low one (Al, Ga, In, Mg, Co and Ni): 42 of 42 pairs go the right way. This met our marks. The order within either group wasn't tested.", "Which way HfO2's phases move with more Y, Sr, Ba, Mg or Ce, against experiment: 5 of 6 go the right way. This met our marks. The wrong one is Mg's.", "Other dopants weren't checked, nor the effects of vacancies or strain.", "VASP's r²SCAN+rVV10 differs by 6% on 23 energies (of 36 meV per formula unit on average).", "In undoped crystals, on 33 energies (of 47 meV per formula unit on average), the differences from the RPA are 6% for r²SCAN+rVV10, 33% for r²SCAN, 13% for PBEsol, 35% for LDA and 50% for HSE06.", "A doped cell's stress-free phases are searched twice, the second time harder. So a lower form may remain.", "Another quasi-random arrangement of the dopants changed 84 energies between phases by 24% on average, and 28 meV per formula unit at most."], "doubts": ["Some of these results are doubtful; see the notes after them."], "energy_over_the_polar_phase_meV_per_formula_unit": {"antipolar orthorhombic (Pbca)": {"r²SCAN+rVV10": -25.3, "r²SCAN": -22.0, "PBEsol": -21.3, "LDA": -22.9, "HSE06": -19.9, "methods_agree_on_the_sign": "yes"}, "tetragonal (P4₂/nmc)": {"r²SCAN+rVV10": 14.2, "r²SCAN": 15.2, "PBEsol": 10.6, "LDA": 2.6, "HSE06": 10.0, "methods_agree_on_the_sign": "yes"}, "best-oriented polar": {"r²SCAN+rVV10": 0.0, "r²SCAN": 0.0, "PBEsol": 0.0, "LDA": 0.0, "HSE06": 0.0, "methods_agree_on_the_sign": "too close to tell"}}, "lowest_of_these": {"r²SCAN+rVV10": "antipolar", "r²SCAN": "antipolar", "PBEsol": "antipolar", "LDA": "antipolar", "HSE06": "antipolar"}, "changes": {"from": "Hf0.5Zr0.5O2 with Sr on 3.12% of the cation sites and compensating vacancies on 1.56% of the O sites, as a (111) film at 0% biaxial strain", "the antipolar orthorhombic (Pbca) phase's energy over that of the polar phase in the film's named orientation, in meV per formula unit": {"r²SCAN+rVV10": -10.0, "r²SCAN": -9.4, "PBEsol": -8.9, "LDA": -9.2, "HSE06": -8.9, "methods_agree_on_the_sign": "yes"}, "the tetragonal (P4₂/nmc) phase's energy over that of the polar phase in the film's named orientation, in meV per formula unit": {"r²SCAN+rVV10": -24.8, "r²SCAN": -23.3, "PBEsol": -25.6, "LDA": -23.2, "HSE06": -28.8, "methods_agree_on_the_sign": "yes", "note": "The other case's record lists a doubt on this."}, "the best-oriented polar phase's energy over that of the polar phase in the film's named orientation, in meV per formula unit": {"r²SCAN+rVV10": 0.0, "r²SCAN": 0.0, "PBEsol": 0.0, "LDA": 0.0, "HSE06": 0.0, "methods_agree_on_the_sign": "too close to tell"}, "the polar phase's gap, in eV": {"r²SCAN+rVV10": 0.04, "r²SCAN": 0.03, "PBEsol": 0.02, "LDA": 0.03, "HSE06": 0.05, "methods_agree_on_the_sign": "too close to tell"}, "the polar phase's last filled and first empty levels, in eV": {"HSE06": [0.01, 0.05]}}, "phases": {"polar orthorhombic (Pca2₁)": {"search": "PET-MAD relaxed 17 starts, of which 17 kept this phase, and r²SCAN+rVV10 refined 1.", "r²SCAN+rVV10": {"a_b_c_A": [5.215, 5.012, 5.053], "angles_deg": [88.5, 88.6, 88.6], "volume_per_cation_site_A3": 32.99, "by_element": {"Sr": {"coordination": 6.3, "bond_A": 2.425, "bader_charge_e": 1.59}, "Hf": {"coordination": 6.7, "bond_A": 2.114, "bader_charge_e": 2.72}, "Zr": {"coordination": 6.7, "bond_A": 2.13, "bader_charge_e": 2.68}, "O": {"coordination": 3.4, "bond_A": 2.123, "bader_charge_e": -1.35}}, "mean_anion_shifts_from_fluorite_A": {"tetragonal_along_a": 0.343, "polar_along_c": 0.293, "antipolar_along_c": 0.288}, "mean_stress_in_the_plane_GPa": -8.1, "rms_shift_from_the_pure_phase_A": 0.12}, "r²SCAN": {"a_b_c_A": [5.23, 5.024, 5.07], "angles_deg": [88.4, 88.6, 88.6]}, "PBEsol": {"a_b_c_A": [5.207, 5.008, 5.048], "angles_deg": [88.4, 88.6, 88.6]}, "LDA": {"a_b_c_A": [5.163, 4.97, 5.004], "angles_deg": [88.5, 88.6, 88.6]}, "gap_eV": {"r²SCAN+rVV10": 4.09, "r²SCAN": 4.12, "PBEsol": 3.61, "LDA": 3.59, "HSE06": 5.21}, "lowest_sites_found": [{"what": "anion vacancy", "bonded_sites": ["Hf", "Sr", "Zr"], "nearest_dopant_A": 2.1}]}, "monoclinic (P2₁/c)": {"search": "PET-MAD relaxed 2 starts, of which 0 kept this phase, and r²SCAN+rVV10 refined 1.", "not_found": "In r²SCAN+rVV10 it relaxed to a structure nearer to the tetragonal phase. It ended 0.34 Å rms from the pure tetragonal phase, with 1 atom over 0.7 Å from its sites, and 42% of the way to the monoclinic phase. That end lies at +8.3 meV per formula unit from the polar phase."}, "antipolar orthorhombic (Pbca)": {"search": "PET-MAD relaxed 19 starts, of which 19 kept this phase, and r²SCAN+rVV10 refined 2.", "r²SCAN+rVV10": {"a_b_c_A": [5.215, 4.991, 5.061], "angles_deg": [88.6, 88.5, 88.8], "volume_per_cation_site_A3": 32.9, "by_element": {"Sr": {"coordination": 6.1, "bond_A": 2.44, "bader_charge_e": 1.59}, "Hf": {"coordination": 6.7, "bond_A": 2.115, "bader_charge_e": 2.72}, "Zr": {"coordination": 6.7, "bond_A": 2.135, "bader_charge_e": 2.68}, "O": {"coordination": 3.4, "bond_A": 2.125, "bader_charge_e": -1.35}}, "mean_stress_in_the_plane_GPa": -6.9}, "r²SCAN": {"a_b_c_A": [5.227, 5.005, 5.076], "angles_deg": [88.6, 88.6, 88.8]}, "PBEsol": {"a_b_c_A": [5.207, 4.986, 5.055], "angles_deg": [88.6, 88.5, 88.8]}, "LDA": {"a_b_c_A": [5.165, 4.948, 5.012], "angles_deg": [88.6, 88.5, 88.8]}, "gap_eV": {"r²SCAN+rVV10": 4.52, "r²SCAN": 4.52, "PBEsol": 3.97, "LDA": 3.96, "HSE06": 5.65}, "last_filled_and_first_empty_levels'_shifts_from_the_polar_phase_eV": {"HSE06": [-0.13, 0.32]}, "lowest_sites_found": [{"what": "anion vacancy", "bonded_sites": ["Hf", "Hf", "Sr"], "nearest_dopant_A": 2.0}]}, "tetragonal (P4₂/nmc)": {"search": "PET-MAD relaxed 19 starts, of which 17 kept this phase, and r²SCAN+rVV10 refined 2.", "r²SCAN+rVV10": {"a_b_c_A": [5.136, 5.104, 5.094], "angles_deg": [87.0, 89.0, 88.5], "volume_per_cation_site_A3": 33.32, "by_element": {"Sr": {"coordination": 6.8, "bond_A": 2.443, "bader_charge_e": 1.59}, "Hf": {"coordination": 6.7, "bond_A": 2.124, "bader_charge_e": 2.73}, "Zr": {"coordination": 6.6, "bond_A": 2.142, "bader_charge_e": 2.69}, "O": {"coordination": 3.4, "bond_A": 2.138, "bader_charge_e": -1.36}}, "mean_stress_in_the_plane_GPa": -3.9, "rms_shift_from_the_pure_phase_A": 0.33, "share_of_Hf_and_Zr_with_eight_bonds_of_those_that_vacancies_allow": 0.37}, "r²SCAN": {"a_b_c_A": [5.156, 5.116, 5.106], "angles_deg": [87.1, 89.0, 88.4]}, "PBEsol": {"a_b_c_A": [5.123, 5.101, 5.089], "angles_deg": [87.0, 89.1, 88.5]}, "LDA": {"a_b_c_A": [5.071, 5.061, 5.048], "angles_deg": [87.0, 89.1, 88.6]}, "gap_eV": {"r²SCAN+rVV10": 4.32, "r²SCAN": 4.33, "PBEsol": 3.8, "LDA": 3.82, "HSE06": 5.47}, "last_filled_and_first_empty_levels'_shifts_from_the_polar_phase_eV": {"HSE06": [0.03, 0.29]}, "lowest_sites_found": [{"what": "anion vacancy", "bonded_sites": ["Hf", "Hf", "Sr", "Zr"], "nearest_dopant_A": 2.1}]}, "best-oriented polar": {"search": "PET-MAD relaxed 21 starts, of which 21 kept this phase, and r²SCAN+rVV10 refined 2.", "r²SCAN+rVV10": {"a_b_c_A": [5.215, 5.012, 5.053], "angles_deg": [88.5, 88.6, 88.6], "volume_per_cation_site_A3": 32.99, "by_element": {"Sr": {"coordination": 6.3, "bond_A": 2.425, "bader_charge_e": 1.59}, "Hf": {"coordination": 6.7, "bond_A": 2.114, "bader_charge_e": 2.72}, "Zr": {"coordination": 6.7, "bond_A": 2.13, "bader_charge_e": 2.68}, "O": {"coordination": 3.4, "bond_A": 2.123, "bader_charge_e": -1.35}}, "mean_stress_in_the_plane_GPa": -8.1}, "r²SCAN": {"a_b_c_A": [5.23, 5.024, 5.07], "angles_deg": [88.4, 88.6, 88.6]}, "PBEsol": {"a_b_c_A": [5.207, 5.008, 5.048], "angles_deg": [88.4, 88.6, 88.6]}, "LDA": {"a_b_c_A": [5.163, 4.97, 5.004], "angles_deg": [88.5, 88.6, 88.6]}, "gap_eV": {"r²SCAN+rVV10": 4.09, "r²SCAN": 4.12, "PBEsol": 3.61, "LDA": 3.59, "HSE06": 5.21}, "last_filled_and_first_empty_levels'_shifts_from_the_polar_phase_eV": {"HSE06": [0.0, 0.0]}}, "non-polar orthorhombic (Pbcn)": {"not_found": "It wasn't found without stress, so it wasn't tried as a film."}}, "r²SCAN+rVV10_structure_of_the_polar_phase": {"cell_A": [[10.429, 0.133, 0.134], [0.116, 10.023, 0.134], [0.116, 0.133, 10.104]], "fractional_positions": {"Sr": "0.0000 0.9846 0.9995", "Hf": "0.0183 0.0098 0.4992; 0.9856 0.2422 0.7488; 0.0175 0.5042 0.4983; 0.9857 0.7422 0.2578; 0.2673 0.2405 0.4995; 0.2719 0.7428 0.5014; 0.4826 0.2424 0.2481; 0.4839 0.2418 0.7482; 0.5109 0.5039 0.0018; 0.5159 0.5065 0.5023; 0.4826 0.7419 0.2516; 0.7369 0.0161 0.7467; 0.7670 0.2437 0.9996; 0.7699 0.2407 0.4985; 0.7476 0.7366 0.0116", "Zr": "0.9869 0.2415 0.2454; 0.0130 0.5151 0.0017; 0.9877 0.7358 0.7293; 0.2344 0.0122 0.2531; 0.2351 0.0137 0.7520; 0.2623 0.2391 0.9974; 0.2351 0.5120 0.2496; 0.2362 0.5093 0.7522; 0.2704 0.7441 0.0003; 0.5182 0.0100 0.9997; 0.5179 0.0108 0.4990; 0.4860 0.7433 0.7493; 0.7382 0.0153 0.2459; 0.7352 0.5075 0.2550; 0.7359 0.5079 0.7539; 0.7638 0.7424 0.5032", "O": "0.1343 0.1491 0.1285; 0.1202 0.1509 0.3778; 0.1299 0.1466 0.6216; 0.1261 0.1625 0.8685; 0.0657 0.4193 0.1834; 0.1853 0.4115 0.4316; 0.0672 0.4152 0.6819; 0.1850 0.4212 0.9370; 0.1285 0.6563 0.1253; 0.1203 0.6471 0.3776; 0.1350 0.6449 0.6205; 0.1114 0.6582 0.8743; 0.0699 0.9139 0.2220; 0.1917 0.9181 0.4497; 0.0595 0.9177 0.6990; 0.2013 0.9116 0.9291; 0.3852 0.1062 0.1245; 0.3704 0.1077 0.3753; 0.3841 0.1086 0.6251; 0.3718 0.1053 0.8738; 0.3166 0.3413 0.1818; 0.4361 0.3407 0.4325; 0.3159 0.3411 0.6797; 0.4338 0.3409 0.9283; 0.3832 0.6059 0.1280; 0.3693 0.6062 0.3767; 0.3846 0.6066 0.6264; 0.3671 0.6069 0.8759; 0.3201 0.8413 0.1833; 0.4389 0.8415 0.4309; 0.3175 0.8396 0.6815; 0.4483 0.8376 0.9353; 0.6293 0.1486 0.1223; 0.6212 0.1495 0.3725; 0.6322 0.1499 0.6222; 0.6168 0.1471 0.8736; 0.5665 0.4108 0.1835; 0.6840 0.4114 0.4345; 0.5676 0.4139 0.6864; 0.6834 0.4156 0.9349; 0.6255 0.6417 0.1310; 0.6162 0.6477 0.3798; 0.6333 0.6446 0.6294; 0.6145 0.6447 0.8807; 0.5781 0.9051 0.1776; 0.6886 0.9131 0.4278; 0.5699 0.9148 0.6828; 0.7073 0.9154 0.9303; 0.8740 0.1199 0.1299; 0.8722 0.1038 0.3758; 0.8838 0.1064 0.6228; 0.8594 0.1221 0.8655; 0.8189 0.3482 0.1753; 0.9341 0.3422 0.4283; 0.8160 0.3418 0.6748; 0.9296 0.3564 0.9215; 0.8769 0.6112 0.1273; 0.8674 0.6082 0.3770; 0.8825 0.6003 0.6251; 0.8679 0.6414 0.8787; 0.8330 0.8504 0.1603; 0.9394 0.8340 0.4466; 0.8169 0.8415 0.6842"}}, "notes_on_the_results": {"doubts": ["The cell that is listed as tetragonal is so only on average. It has distorted with the cell's own period, and only 37% of the Hf and Zr that could have eight bonds keep them. An undistorted tetragonal phase would lie higher."]}, "run_times": ["one phase's search with PET-MAD, and its r²SCAN+rVV10 relaxations in our DFT code, 5 runs (95 atoms): 459 to 1,059 s each on 4 vCPUs (AMD EPYC).", "one phase's search with PET-MAD, and its r²SCAN+rVV10 relaxations in our DFT code, 5 runs (95 atoms): 551 to 1,806 s each on 8 vCPUs (AMD EPYC).", "tighter r²SCAN+rVV10 relaxations of the phases in our DFT code, 5 runs (95 atoms): 61 to 75 s each on 8 vCPUs (AMD EPYC 9755, Intel Xeon).", "one phase's r²SCAN+rVV10 relaxations in our DFT code as a clamped film, with starts and steps from PET-MAD, 5 runs (95 atoms): 165 to 344 s each on 8 vCPUs (AMD EPYC, AMD EPYC 9755, Intel Xeon).", "r²SCAN+rVV10 single points in our DFT code, with a search for lower electronic states and Bader charges (95 atoms): 1,923 s on 8 vCPUs (AMD EPYC 9755).", "the phases, bands and saddle relaxed again in r²SCAN, in our DFT code, with steps from PET-MAD (95 atoms): 1,743 s on 8 vCPUs (AMD EPYC 9755).", "tighter r²SCAN relaxations of the phases in our DFT code (95 atoms): 272 s on 8 vCPUs (AMD EPYC 9755).", "r²SCAN single points in our DFT code, with a search for lower electronic states (95 atoms): 879 s on 8 vCPUs (AMD EPYC 9755).", "the phases, bands and saddle relaxed again in PBEsol, in our DFT code, with steps from PET-MAD (95 atoms): 1,138 s on 8 vCPUs (AMD EPYC 9755).", "tighter PBEsol relaxations of the phases in our DFT code (95 atoms): 177 s on 8 vCPUs (AMD EPYC 9755).", "PBEsol single points in our DFT code, with a search for lower electronic states (95 atoms): 170 s on 8 vCPUs (AMD EPYC 9755).", "the phases, bands and saddle relaxed again in LDA, in our DFT code, with steps from PET-MAD (95 atoms): 2,279 s on 8 vCPUs (AMD EPYC 9755).", "tighter LDA relaxations of the phases in our DFT code (95 atoms): 161 s on 8 vCPUs (AMD EPYC 9755).", "LDA single points in our DFT code, with a search for lower electronic states (95 atoms): 148 s on 8 vCPUs (AMD EPYC 9755).", "HSE06 single points in our DFT code, with a search for lower electronic states (95 atoms): 64 s on one H100."]}